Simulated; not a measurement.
{"film": "amorphous La₂Si₂O₇", "gas": "Ar", "method": "Plane-wave PAW DFT in VASP 6.6.1, at Γ, in fixed periodic cells with one neutral molecule or atom of the gas. The learned potential PET-MAD-S 1.6, with D3, proposed the sites and paths, and chose the optimiser's steps. Any structure here was then relaxed on r²SCAN+rVV10's own forces, with a cutoff of 400 eV and VASP's standard PAW datasets for most non-metals. Those settings also gave the vibrations, and leave multiple bonds such as N₂'s about 1% too long. Energies are single points at those structures, with more accurate datasets and a cutoff of 600 eV, in r²SCAN+rVV10, rev-vdW-DF2, PBE0-D3(BJ) and r²SCAN. The last lacks long-range dispersion, and any of them may prefer another site or path than the first's. Spin is assumed to be absent. Energies have no zero-point or thermal term, unless they say so.", "cells": "The film is modelled by 6 periodic cells, with no surface, which were chosen from 8 for a low energy, a wide gap and few dangling bonds. First the learned potential PET-MAD-S 1.6 quenched them from the melt at a median of about 70 K/ps, with springs to keep hot anions from pairing. r²SCAN, in an earlier build of our DFT code, then aged each by keeping whichever of over 100 local disturbances lowered it, and r²SCAN+rVV10 relaxed it to zero stress. This case tried 5 of them, with their atoms relaxed again in VASP.", "check_against_measurements": "This case has no verdict of its own. r²SCAN+rVV10's medians, with zero-point energy, were compared with measurements by marks that were set beforehand. For He, Ne, H₂, O₂, Ar and N₂ in plain, melt-quenched amorphous SiO₂ they're 0.07 eV from silica glass's heats of solution on average, and five bind too strongly. That passes the mark of 0.1 eV, but is 64% of their mean size, so it shows little more than that they're small. SiO₂ of ordinary density that was built by bond switching does the same.", "known_errors": "These are in r²SCAN+rVV10, with percentages of the values' mean size. A case's cells scatter by 0.12 eV (33%) on average, as a standard deviation, so a median of five is itself rough. In cells of 22 films, nearly all of light elements, eight k-points, relaxing at the final settings, or single points in a second code (our DFT code) each moved the value by at most 0.006 eV (under 2%) on average, as did eight copies of the cell with one molecule, in the learned potential. A harder search from another seed found a site more than 0.05 eV lower in 1 of 30 cells, by 0.38 eV (57% of that one).", "film_alone": {"atoms_in_a_cell": {"La": 20, "O": 70, "Si": 20}, "density_g_per_cm3": 4.71, "median_gap_at_Γ_eV": {"r²SCAN+rVV10": 4.51, "rev-vdW-DF2": 3.98, "PBE0-D3(BJ)": 6.59, "r²SCAN": 4.6}}, "definitions": "A cell's energy of solution is that of moving one molecule or atom from the vacuum to the lowest site found in that cell, and is negative where it binds. The gas has to stay whole, with no new covalent bond, though it may bind to a metal's ion, and H₂O, NH₃, HF and H₂ to any cation. The potential relaxed it from dozens of starts in each cell, and r²SCAN+rVV10 from the lowest few of those. A real film also has rare sites that cells so small lack, which could hold the first of a gas more tightly. The gas's vibrations are harmonic, with the film held. One whose force constant is negative or under 0.05 eV/Å² is listed as soft, and is raised to that wherever it's used. The film's strain energy is that of its atoms as they stand, with the gas taken away, minus the relaxed film's. Two of the film's atoms count as bonded up to 0.33 Å beyond their covalent radii's sum, but not a metal to a metal, Si or Ge, nor two cations that only share an edge. A bond is listed as broken or made only if their distance also changes by more than 0.5 Å.", "cells_with_a_value": 5, "median_energy_of_solution_eV": {"r²SCAN+rVV10": 0.37, "rev-vdW-DF2": 0.45, "PBE0-D3(BJ)": 0.48, "r²SCAN": 0.69}, "methods_with_dispersion_agree": {"on_the_sign": true, "spread_eV": 0.11, "as_a_percent_of_r²SCAN+rVV10's": 30}, "r²SCAN+rVV10's_median_with_the_gas's_zero-point_energy_eV": 0.4, "by_cell": {"cell 1": {"energy_above_the_free_gas_eV": {"r²SCAN+rVV10": 0.64, "rev-vdW-DF2": 0.8, "PBE0-D3(BJ)": 0.66, "r²SCAN": 0.94}, "r²SCAN+rVV10": {"zero-point_energy_above_the_free_gas's_eV": 0.03, "gas's_wavenumbers_per_cm": [140, 180, 210], "nearest_contacts_Å": "Ar···O 2.65, Ar···O 2.69, Ar···O 2.82, Ar···O 2.87, Ar···O 2.93, Ar···O 2.97", "gas's_Bader_charge": -0.01, "from_its_centre_to_the_untouched_film's_nearest_atom_Å": 2.51, "film's_largest_move_Å": "O 0.26", "film's_strain_energy_eV": 0.24, "film's_bonds_changed": "none", "film's_atoms_within_4_Å_of_that_centre": "O -0.40 2.39 1.07; O 1.46 -1.62 1.59; O -2.68 0.53 0.70; O 1.44 -0.65 -2.40; O 0.09 1.70 -2.38; O -0.73 -2.84 0.47; La -0.61 -1.98 -2.19; O 1.94 1.30 2.06; O -2.45 1.41 -1.62; O -2.75 -1.30 -1.24; Si -3.19 0.20 -0.78; Si 0.39 -2.87 1.64; Si 1.47 0.91 -2.85; La 1.72 2.91 0.04; Si -1.43 1.43 -2.93; O 3.64 0.27 0.31; La 3.03 -2.14 -0.12; La -0.07 1.61 3.37; Si -3.16 0.03 2.16; O -1.45 -0.06 -3.56; O 2.66 1.78 -2.21; O 1.50 -3.22 -1.68; O -2.14 0.49 3.31; Si 3.46 0.79 1.85"}}, "cell 2": {"energy_above_the_free_gas_eV": {"r²SCAN+rVV10": 0.37, "rev-vdW-DF2": 0.45, "PBE0-D3(BJ)": 0.54, "r²SCAN": 0.69}, "r²SCAN+rVV10": {"zero-point_energy_above_the_free_gas's_eV": 0.02, "gas's_wavenumbers_per_cm": [60, 140, 170], "nearest_contacts_Å": "Ar···O 2.84, Ar···O 2.95, Ar···O 2.96, Ar···O 3.13, Ar···O 3.13, Ar···O 3.14", "gas's_Bader_charge": -0.01, "from_its_centre_to_the_untouched_film's_nearest_atom_Å": 2.22, "film's_largest_move_Å": "O 1.33", "film's_strain_energy_eV": 0.4, "part_of_that_which_stays_once_the_film_is_relaxed_without_the_gas_eV": 0.28, "film's_bonds_changed": {"broken": {"La–O": 3}, "made": {"La–O": 3}}, "film's_atoms_within_4_Å_of_that_centre": "O -0.13 0.25 -2.83; O -0.74 -0.22 2.84; O -2.81 -0.92 -0.04; O 0.53 2.20 2.16; O -2.37 1.23 -1.64; O 3.01 -0.75 0.54; O 2.63 1.56 -0.87; La 2.00 0.42 2.44; La 0.71 -2.00 -2.42; Si 3.33 0.10 -0.76; Si -3.41 0.09 -1.15; Si -0.59 -1.81 3.09; La -2.97 0.54 2.08; O -1.17 -2.92 2.05; O 3.02 -0.81 -2.10; O -1.73 3.20 1.12; O 1.10 -1.96 3.11; La 1.20 2.16 -2.99; Si -0.11 3.56 1.54; O 1.14 -3.64 -0.76; O -0.78 3.20 -2.24"}}, "cell 3": {"energy_above_the_free_gas_eV": {"r²SCAN+rVV10": -0.15, "rev-vdW-DF2": -0.04, "PBE0-D3(BJ)": -0.06, "r²SCAN": 0.14}, "r²SCAN+rVV10": {"zero-point_energy_above_the_free_gas's_eV": 0.02, "gas's_wavenumbers_per_cm": [90, 120, 130], "nearest_contacts_Å": "Ar···O 2.99, Ar···O 3.05, Ar···O 3.15, Ar···La 3.16, Ar···O 3.19, Ar···O 3.25", "gas's_Bader_charge": -0.02, "from_its_centre_to_the_untouched_film's_nearest_atom_Å": 2.89, "film's_largest_move_Å": "O 0.16", "film's_strain_energy_eV": 0.05, "film's_bonds_changed": "none", "film's_atoms_within_4_Å_of_that_centre": "O 0.93 1.01 -2.66; O 0.46 2.60 1.53; O 1.23 -2.88 0.28; La -2.85 -1.19 0.69; O 2.57 -1.12 1.52; O -1.89 -2.55 -0.70; O -1.21 2.99 -0.70; Si -0.99 3.02 0.90; O -0.78 -0.94 -3.07; O -1.58 -0.15 2.96; O 2.82 -1.39 -1.23; Si 2.66 -2.13 0.22; La 0.45 -2.75 -2.00; O -2.26 2.16 1.50; La 0.57 1.01 3.36; Si 0.38 -0.05 -3.74; O -1.42 -2.68 2.54"}}, "cell 4": {"energy_above_the_free_gas_eV": {"r²SCAN+rVV10": 0.13, "rev-vdW-DF2": 0.25, "PBE0-D3(BJ)": 0.19, "r²SCAN": 0.43}, "r²SCAN+rVV10": {"zero-point_energy_above_the_free_gas's_eV": 0.02, "gas's_wavenumbers_per_cm": [90, 130, 170], "nearest_contacts_Å": "Ar···O 2.80, Ar···O 2.96, Ar···O 2.97, Ar···O 3.00, Ar···O 3.04, Ar···O 3.13", "gas's_Bader_charge": -0.02, "from_its_centre_to_the_untouched_film's_nearest_atom_Å": 2.63, "film's_largest_move_Å": "O 0.20", "film's_strain_energy_eV": 0.12, "film's_bonds_changed": "none", "film's_atoms_within_4_Å_of_that_centre": "O 1.36 1.91 1.54; O -0.37 0.77 -2.83; O -1.68 -1.92 -1.52; O -0.21 -0.61 2.93; O 2.45 -1.01 -1.48; O -0.37 -3.09 0.38; O -1.33 2.22 1.84; Si -1.86 -2.71 -0.14; O -2.55 1.54 -1.45; La 0.87 -2.70 -1.73; O -2.54 -1.84 1.13; Si -1.27 2.02 -2.38; O -0.48 3.06 -1.35; La 2.19 1.11 -2.57; Si 0.13 2.70 2.32; O 2.76 2.18 -0.72; La 2.05 -0.09 2.97; O 2.04 -2.48 1.87; Si 2.83 2.32 0.87"}}, "cell 5": {"energy_above_the_free_gas_eV": {"r²SCAN+rVV10": 0.55, "rev-vdW-DF2": 0.67, "PBE0-D3(BJ)": 0.48, "r²SCAN": 0.83}, "r²SCAN+rVV10": {"zero-point_energy_above_the_free_gas's_eV": 0.02, "gas's_wavenumbers_per_cm": [110, 120, 140], "nearest_contacts_Å": "Ar···O 3.03, Ar···O 3.06, Ar···O 3.09, Ar···O 3.13, Ar···La 3.17, Ar···La 3.18", "gas's_Bader_charge": -0.02, "from_its_centre_to_the_untouched_film's_nearest_atom_Å": 1.57, "film's_largest_move_Å": "O 2.11", "film's_strain_energy_eV": 0.69, "part_of_that_which_stays_once_the_film_is_relaxed_without_the_gas_eV": 0.59, "film's_bonds_changed": {"broken": {"La–O": 13}, "made": {"La–O": 13}}, "film's_atoms_within_4_Å_of_that_centre": "O 1.78 -2.42 -0.32; O -0.74 0.54 2.92; O 1.13 1.68 -2.33; O -2.17 2.23 -0.26; La 1.58 2.41 1.31; La -0.43 -2.82 -1.39; O -3.18 -0.11 0.05; O -2.09 -2.44 0.23; O 0.20 -0.91 -3.10; O 2.56 0.08 1.99; O -0.07 -2.09 2.60; Si -3.04 1.12 -1.02; O -2.27 0.95 -2.43; Si 0.81 0.58 -3.46; Si -0.19 -0.80 3.56; O 3.16 1.84 -0.37; La -2.39 2.07 2.13; La 3.77 -0.40 -0.39; Si -3.51 -1.69 0.29"}}}, "run_times": ["r²SCAN+rVV10 relaxation and vibrations of the free gas, in VASP (1 atoms): 98 s on 16 vCPUs (Intel Xeon).", "single points in r²SCAN+rVV10, then rev-vdW-DF2, then r²SCAN, then PBE0-D3(BJ), in VASP, 16 runs (1 to 111 atoms): 177 to 8,290 s each on 16 vCPUs (AMD EPYC, Intel Xeon).", "r²SCAN+rVV10 relaxation of the film alone, in VASP, 12 runs (110 atoms): 386 to 5,981 s each on 16 vCPUs (AMD EPYC, Intel Xeon).", "the search for sites and paths with the learned potential PET-MAD-S 1.6, 5 runs (111 atoms): 6,042 to 10,078 s each on 16 vCPUs (AMD EPYC).", "r²SCAN+rVV10 relaxation of the gas at a site, in VASP, 13 runs (111 atoms): 485 to 2,407 s each on 16 vCPUs (AMD EPYC, Intel Xeon).", "r²SCAN+rVV10 search for the saddle at a top, in VASP, 52 runs (111 atoms): 838 to 23,017 s each on 16 vCPUs (AMD EPYC, Intel Xeon).", "r²SCAN+rVV10 second search for a saddle, with the electrons converged to 1e-7 eV, in VASP, 9 runs (111 atoms): 1,043 to 12,787 s each on 16 vCPUs (AMD EPYC, Intel Xeon).", "r²SCAN+rVV10 relaxations from both sides of the highest top, in VASP, 5 runs (111 atoms): 2,109 to 17,850 s each on 16 vCPUs (AMD EPYC, Intel Xeon).", "single points in r²SCAN+rVV10, in VASP, 10 runs (110 atoms): 557 to 4,708 s each on 16 vCPUs (AMD EPYC, Intel Xeon).", "r²SCAN+rVV10 vibrations of the gas in the held film, in VASP, 10 runs (111 atoms): 871 to 1,953 s each on 16 vCPUs (AMD EPYC).", "a search for the saddle at a top, in VASP, with no result as it passed its time limit, 2 runs: 28,804 s each on 16 vCPUs (AMD EPYC, Intel Xeon).", "r²SCAN+rVV10 search for the saddle at a top, in VASP, 2 runs (111 atoms): 1,903 to 5,770 s each on 32 vCPUs (AMD EPYC, Intel Xeon)."]}